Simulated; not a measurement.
{"formula": "RbKMnO4", "space_group": "Pnma", "property": "relaxed structure and formation energy", "method": {"name": "r²SCAN+U (U = 1.7 eV on Mn)", "program": "dft", "known_error": "On oxides and halides with a U in our tests, it missed measured formation enthalpies by 0.03 eV per atom and volumes by 1% on average. Its competing phases and elements may have used any of our builds. Put on one zero, their energies agreed within 0.13 meV per atom in nine of ten, but about one magnetic run in fifty ended in another state."}, "notes": ["A learned potential took the relaxation's first steps, and DFT finished it. No distortion of lower symmetry was looked for, except any that an order of spins or orbitals brings, so the crystal may be unstable against one.", "The hull is built from a list of measured and predicted phases of these elements, in the same method. Most of those were relaxed by a learned potential and then loosely by DFT, which in a few left the potential's cell as it was.", "The energies of the metals with a U, and of O₂, F₂ and Cl₂, each have a shift that is fitted to measured formation enthalpies.", "A label such as O1 counts that element's sites, in the structure's order.", "The formation energy is relative to bcc Rb, bcc K, Mn's fitted energy and O₂'s fitted energy.", "Our list of phases has no other structure of this formula, so none was compared.", "In our tests on oxides, the gap in r²SCAN with a U missed measured ones by 0.5 eV on average, and was about as often too wide as too narrow.", "r²SCAN+U can choose the wrong magnetic order, or give one to a crystal that really has none."], "caution": "Some of these results are doubtful; see the notes after them.", "values": {"formation_energy_eV_per_atom": -1.688, "energy_above_hull_meV_per_atom": 0, "band_gap_eV": 0.3, "gap_is_direct": true, "least_direct_gap_eV": 0.3, "density_g_per_cm3": 3.35, "volume_Å3_per_atom": 17.22, "magnetic_order": "ferromagnetic", "kind_of_order_is_decided_in_this_method": false, "net_moment_μB_per_formula_unit": 1.0, "dimensions_of_bonding": 3, "is_polar": false, "nearest_neighbours_Å": {"Mn–O": 1.63, "K–O": 2.74, "Rb–O": 2.81}, "neighbours": {"Rb": "10 O at 2.81 to 3.26 Å [1 more O at 3.64 Å]", "K": "9 O at 2.74 to 3.21 Å", "Mn": "4 O (1 at 1.63, 2 at 1.64 and 1 at 1.65 Å) [MnO₄ tetrahedron]", "O1": "1 Mn at 1.63 Å, 1 Rb at 2.81 Å and 3 K (1 at 2.87 and 2 at 3.21 Å)", "O2": "1 Mn at 1.65 Å, 2 K at 2.74 and 2.88 Å and 3 Rb (2 at 2.99 and 1 at 3.26 Å)", "O3": "1 Mn at 1.64 Å, 2 K at 2.78 and 2.82 Å and 3 Rb (1 at 3.03, 1 at 3.17 and 1 at 3.21 Å)"}, "shortest_distances_of_other_pairs_Å": {"Rb–Mn": 3.39, "K–Mn": 3.42, "Rb–K": 3.9}, "lowest_mixture_of_other_formulas": [{"formula": "K2MnO4", "space_group": "Pnma", "share_of_atoms": 0.5, "formation_energy_eV_per_atom": -1.686, "structure_is_from": "the Materials Project"}, {"formula": "Rb2MnO4", "space_group": "Pnma", "share_of_atoms": 0.5, "formation_energy_eV_per_atom": -1.685, "structure_is_from": "OQMD"}], "energy_above_that_mixture_meV_per_atom": -3}, "structure": {"cell": {"a": 7.835, "b": 5.927, "c": 10.382}, "sites": [["Rb", "4c", 0.1585, 0.25, 0.0873], ["K", "4c", 0.4914, 0.25, 0.8033], ["Mn", "4c", 0.2254, 0.25, 0.4189], ["O", "4c", 0.0173, 0.25, 0.4212], ["O", "4c", 0.2968, 0.25, 0.5681], ["O", "8d", 0.2025, 0.5256, 0.844]], "relaxed_in": "r²SCAN+U (U = 1.7 eV on Mn)", "before_relaxation": {"source": "a guess, made by putting other elements into another crystal's structure, and relaxing or resizing it with learned potentials", "space_group": "Pnma", "cell": {"a": 7.912, "b": 5.979, "c": 10.442}, "sites": [["Rb", "4c", 0.1557, 0.25, 0.0853], ["K", "4c", 0.4943, 0.25, 0.8074], ["Mn", "4c", 0.225, 0.25, 0.4186], ["O", "4c", 0.0175, 0.25, 0.4258], ["O", "4c", 0.3081, 0.25, 0.5643], ["O", "8d", 0.2067, 0.5249, 0.8424]]}}, "notes_on_the_results": {"notes": ["The relaxed crystal is itself among the listed phases, one built by analogy with a form of RbBaMnO₄.", "The magnetic order is undecided, since the lowest states are too close to rank with confidence.", "The gap depends on the order: in r²SCAN+U and on the same k-points, another state, with opposed spins and no net moment, has a gap that is 0.17 eV wider.", "Occupations of the d shells' natural orbitals, out of 1 for each spin, with U = 1.7 eV on Mn: Mn, majority 0.99, 0.54, 0.52 × 2, 0.48 and minority 0.46 × 2, 0.45, 0.41, 0.34.", "The electrons with a U may settle in several states, and this is the lowest that a search found in this cell.", "The band gap is direct, at Γ. Both edges of the gap belong to the majority spin."]}, "run_times": {"relaxation_and_ground_state": ["The learned potential PET-OMat, first guess at the structure, which DFT may not use (28 atoms): 16 s on 4 vCPUs (Intel Xeon).", "r²SCAN+U single point, 5 runs (28 atoms): from 21 s (54 k-points, light settings) to 43 s (24 k-points, spin-polarised) on 4 vCPUs (Intel Xeon), summing to 2.7 min.", "r²SCAN+U single point, 21 runs (spin-polarised): from 12 s (28 atoms, 48 k-points, light settings) to 2.4 min (56 atoms, 24 k-points, light settings) on 16 vCPUs, summing to 14 min.", "r²SCAN+U search for the lowest filling of the orbitals, 2 runs (28 atoms, 8 k-points, spin-polarised, light settings): 43 s to 10 min each on 4 vCPUs (Intel Xeon).", "r²SCAN+U relaxation (28 atoms, 54 k-points, spin-polarised, 6 steps): 18 s on 16 vCPUs (AMD EPYC).", "r²SCAN+U single point with band energies, 2 runs (28 atoms, 80 k-points, spin-polarised): 34 s (bands at 4 k-points) and 61 s (bands at 73 k-points) on 16 vCPUs (Intel Xeon).", "Together these used 5.2 vCPU-hours."]}}